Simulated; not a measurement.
{"fragment": "H", "formula": "H", "covered_by": "CO*, 8 in the cell, or 7.1 a nm²", "face": "Mo(110)", "about": "Part of a network of reactions for the thermal atomic layer deposition of Mo on itself. The slab was cut from the crystal at rev-vdW-DF2's lattice (a = 3.149 Å), and is 6.7 Å thick, with its lowest 50% of atoms held. In rev-vdW-DF2's tests of this slab with Cl, CO and an adatom, a finer k-mesh than the energies' moved an energy of adsorption by up to 0.03 eV (1.5%), a wider cell (where the site was the same) by 0.02 eV (0.8%), and more held layers by 0.02 eV (0.9%), where the percentages are of those energies' mean size. ", "method": "Plane-wave PAW DFT in our DFT code. rev-vdW-DF2 made the structures and vibrations, from starts that learned potentials proposed, and r²SCAN+rVV10, optB88-vdW and RPBE are single points on those structures. optB88-vdW is close kin to rev-vdW-DF2, so their agreement shows little. RPBE has no dispersion, so it binds large fragments too weakly, to the slab and to each other. A star marks what is adsorbed. Energies are electronic, with no zero-point energy unless they say so. PET-MAD ran with D3 dispersion. The slab is Mo64, with its lowest 32 atoms held, in a cell of 1.12 nm² by 22.5 Å, with a dipole correction. Its k-mesh is 2×2 shifted for structures and 3×3 for energies, which are extrapolated from a Gaussian smearing of 0.2 eV. Each energy had a search for lower electronic states. rev-vdW-DF2's also tested for a magnet, and the other methods have spin only where it found one. In a bond or a structure the slab's atoms are marked (s) and the layer's (l), and z is from the slab's highest atom under the layer alone. Atoms count as bonded within 1.22 times the sum of their covalent radii plus 0.1 Å, and hollows of different stacking aren't told apart. Wavenumbers are with the slab held still, so by the reduced mass the stretch of a bond to one of its atoms is too low, by up to about half where that atom is much the lighter. The layer is held still too, so the stretch of a heavy atom's bond to one of its light atoms can be several times too low. The layer's copies are spectators, and whatever the equation names is added to them. Every structure has that same count, which stay whole on the slab but are arranged anew, and its energy is taken against the layer alone, as its own search arranged it, which needn't be the lowest way. What is added can squeeze the spectators into the rest of a small cell, which can cost more than on a wide face at this coverage. Only a metal atom that is added, bare or in a complex, may bond to spectators, and not if one of its ligands is their like. Any other bond to one counts as another species, and so as another step. Whether such a layer would form, or last at a process's temperature, isn't tested here.", "the_layer_alone_in_rev-vdW-DF2": {"copies_by_their_bonds": {"C to 3 Mo": 8}}, "known_errors": ["Against 9 binding energies of H, O and small molecules on Ru, Rh and Ir, derived from measurements, the mean absolute error was 0.33 eV (29% of the mean size) in rev-vdW-DF2, 0.49 (43%) in r²SCAN+rVV10, 0.33 (29%) in optB88-vdW and 0.29 (25%) in RPBE. In rev-vdW-DF2, all of them were too strong. RPBE's error is mostly that of NH₃ and two alkanes, which it binds too weakly or not at all. In rev-vdW-DF2, 7 differences between them of over 0.2 eV (0.61 on average) were 25% off, and 100% had the right sign. So rev-vdW-DF2 missed our pass mark (0.2 eV and 25%, with differences under 50% off and 85% right in sign). Trends between faces are barely tested. No measured case had a halogen, a precursor or a large ligand, or was on Mo or a compound.", "That check is of clean faces. Among spectators only two values were checked, water's binding among O on Ru and CO's barrier to burning among O on Rh (with 0.44 of a layer, against the measured 0.5), and the mean absolute error was 0.18 eV (20% of the mean size) in rev-vdW-DF2, 0.33 (37%) in r²SCAN+rVV10, 0.18 (21%) in optB88-vdW and 0.27 (30%) in RPBE. These are too few for a pass.", "A lower arrangement may exist. A fragment that is no step's reactant has seldom had such a start.", "Of 161 random states and tops on covered faces, a search twice as long from another seed found one lower by over 0.1 eV for 29 (18%), by 1.12 eV at most, and only a higher one for 25. It found one for 1 of the 2 that had none.", "In 14 random cases with no spin in the narrower cells, VASP's r²SCAN+rVV10 gave the saddles' heights over their two ends within 0.008 eV of this program's on average (1.0% of their mean size), and 0.04 eV at worst."], "search": "The learned potential PET-MAD relaxed 56 starts, and then 32 changes to the lowest. Another learned potential relaxed the lowest again. DFT relaxed 5 of the proposed structures.", "reaction": "0.5 H2(g) → H*", "its_energy_eV": {"covered": {"rev-vdW-DF2": -0.54, "r²SCAN+rVV10": -0.65, "optB88-vdW": -0.54, "RPBE": -0.43, "range": "0.22 eV, 41% of their mean size (0.11 eV without RPBE)", "signs": "agree"}, "clean": {"rev-vdW-DF2": -0.7, "r²SCAN+rVV10": -0.81, "optB88-vdW": -0.67, "RPBE": -0.58}}, "rise_from_the_clean_face_eV": {"rev-vdW-DF2": 0.17, "r²SCAN+rVV10": 0.16, "optB88-vdW": 0.13, "RPBE": 0.15, "range": "0.04 eV, 26% of their mean size (0.04 eV without RPBE)", "signs": "agree"}, "in_rev-vdW-DF2": {"bonded": "H to 3 Mo", "bonded_on_the_clean_face": "H to 3 Mo", "bonds_to_the_slab_Å": {"H1–Mo(s)": [1.91, 2.02, 2.03]}, "bader_charge_e": -0.41, "work_function_eV": {"the_layer_alone": 6.35, "with_it": 6.29}, "wavenumbers_cm-1": "774 860 1244", "to_the_nearest_spectators_Å": ["H1–C(l) 3.02", "H1–C(l) 3.16", "H1–C(l) 3.39"], "structure_Å": "H1 0.00 0.00 0.96; Mo(s) -0.33 -1.66 -0.14; Mo(s) -1.25 0.92 -0.15; Mo(s) 1.48 0.90 -0.12; C(l) 1.18 2.68 1.69; C(l) 3.09 -0.41 1.48; C(l) -1.63 -2.92 1.49"}, "run_times": ["a search for a fragment's layers with the learned potential PET-MAD (104 atoms): 2,762 s on 16 vCPUs (AMD EPYC).", "anneals by molecular dynamics, and relaxations with a learned potential, and not DFT (80 atoms): 121 s on one shared H100.", "relaxations with a learned potential, and not DFT, 2 runs (80 to 81 atoms): 1 to 2 s each on one shared H100.", "rev-vdW-DF2 relaxation of a slab in our DFT code, 9 runs (80 to 81 atoms): 62 to 466 s each on 16 vCPUs (AMD EPYC, Intel Xeon).", "rev-vdW-DF2 single point on a slab in our DFT code, with a search for lower electronic states, 3 runs (80 to 81 atoms): 67 to 280 s each on 16 vCPUs (AMD EPYC, Intel Xeon).", "a search for a fragment's poses with the learned potential PET-MAD (65 atoms): 28 s on 16 vCPUs (AMD EPYC).", "a search for a fragment's poses among spectators with the learned potential PET-MAD (81 atoms): 225 s on 16 vCPUs (Intel Xeon).", "r²SCAN+rVV10 single point on a slab in our DFT code, with a search for lower electronic states, 2 runs (80 to 81 atoms): 118 to 296 s each on 16 vCPUs (AMD EPYC, Intel Xeon).", "optB88-vdW single point on a slab in our DFT code, with a search for lower electronic states, 2 runs (80 to 81 atoms): 43 to 48 s each on 16 vCPUs (AMD EPYC).", "RPBE single point on a slab in our DFT code, with a search for lower electronic states, 2 runs (80 to 81 atoms): 35 to 37 s each on 16 vCPUs (AMD EPYC).", "rev-vdW-DF2 force constants of an adsorbate by finite differences in our DFT code (81 atoms): 74 s on 16 vCPUs (AMD EPYC)."]}